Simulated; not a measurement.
{"formula": "NiTi2(PO4)3", "space_group": "R-3c", "property": "electric field gradients and quadrupole couplings", "method": {"name": "r²SCAN+U (U = 2.4 eV on Ni and 1.4 eV on Ti)", "program": "our DFT code", "known_error": "In our tests on 74 crystals, none a known magnet or with a U, 83 quadrupole couplings lay typically 10% from the measured ones, but small ones can be far off, and in four salts with nearly degenerate d orbitals Fe's Mössbauer splittings were mostly 1.6 to 3 times too large."}, "notes": ["The gradients are for atoms at rest. Vzz is the tensor's principal value of largest size. A coupling is the size of eQVzz/h, for the isotope's tabulated quadrupole moment Q (Stone, IAEA, INDC(NDS)-0833, 2021). A site's number counts its element's sites in the structure's order.", "The gradient at Ni is less sure than the known error says. In our repeats of gradients over 0.3 × 10²¹ V/m² that passed our other checks, our DFT code's and VASP's sizes differed by over a quarter at 17 of 48 sites of Ni and 12 of 44 of Ir, against 4% of all others.", "The gradients are those of the magnetic state, whose order, uneven filling of the orbitals or slight distortion can give a site a gradient or an asymmetry that the structure's symmetry forbids. Where it makes a site's atoms differ, the largest is given. An NQR line leaves out the hyperfine field of that order, which would split it.", "The remaining notes are on the crystal's structure and ground state.", "In our tests on oxides, the gap in r²SCAN with a U missed measured ones by 0.5 eV on average, and was about as often too wide as too narrow.", "r²SCAN+U can choose the wrong magnetic order, or give one to a crystal that really has none."], "caution": "The crystal's structure or ground state is in some doubt; see the notes after the results.", "values": {"sites": {"Ni": {"Vzz_1e21_V_per_m2": 0.071, "asymmetry": 0.0, "isotope": "61Ni", "quadrupole_coupling_size_MHz": 0.278, "highest_NQR_line_MHz": 0.139}, "Ti": {"Vzz_1e21_V_per_m2": -4.32, "asymmetry": 0.0, "Vzz_axis": "along c", "isotope": "49Ti", "quadrupole_coupling_size_MHz": 25.8, "highest_NQR_line_MHz": 5.53}, "P": {"Vzz_1e21_V_per_m2": 1.21, "asymmetry": 0.43}, "O1": {"Vzz_1e21_V_per_m2": 9.63, "asymmetry": 0.02, "isotope": "17O", "quadrupole_coupling_size_MHz": 5.96, "highest_NQR_line_MHz": 1.79}, "O2": {"Vzz_1e21_V_per_m2": 9.81, "asymmetry": 0.64, "isotope": "17O", "quadrupole_coupling_size_MHz": 6.07, "highest_NQR_line_MHz": 1.71}}}, "structure": {"cell": {"a": 8.594, "c": 20.403}, "sites": [["Ni", "6b", 0, 0, 0], ["Ti", "12c", 0, 0, 0.1436], ["P", "18e", 0.2965, 0, 0.25], ["O", "36f", 0.0092, 0.1993, 0.311], ["O", "36f", 0.0158, 0.1819, 0.9254]], "relaxed_in": "r²SCAN+U (U = 2.4 eV on Ni and 1.4 eV on Ti)", "starting_structure": "a calculated one from the Materials Project"}, "ground_state": {"method": "r²SCAN+U", "program": "our DFT code", "energy_above_hull_meV_per_atom": 28, "magnetic_order": "ferromagnetic", "kind_of_order_is_decided_in_this_method": false}, "notes_on_the_results": {"notes": ["The remaining notes are on the crystal's structure and ground state.", "The lowest calculated mixture of competing phases rests on the fitted energy of Ni, with which that metal's compounds are usually off by 0.1 eV for each of its atoms, and seldom by over 0.3. Alloys and other metal-rich compounds of Ni are left out in r²SCAN+U, and one of them might lower the mixture.", "The magnetic order is undecided, since the lowest states are too close to rank with confidence.", "The electrons with a U may settle in several states, and this is the lowest that a search found in this cell."]}, "run_times": {"this_property": ["Our DFT code, r²SCAN+U single point with electric field gradients (36 atoms, 108 k-points, spin-polarised): 37 s on 16 vCPUs (AMD EPYC)."]}}